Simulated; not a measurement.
{"material": "amorphous La₅₂Al₄₈ oxide", "nominal_atomic_percent": {"Al": 19.2, "La": 20.8, "O": 60.0}, "how_its_cells_were_made": "The learned potential PET-MAD-S 1.6 cooled 6 melts of about 100 atoms (starting temperature 3700 to 3900 K) at 80 to 86 K/ps, with its pressure corrected to DFT's, to 45% of their starting temperature, and then to 300 K in a few ps. VASP, in r²SCAN+rVV10 without spin, then relaxed each glass's atoms and volume at 0 K. Springs kept the hot anions from pairing. So fast a quench leaves more disorder than a real glass has, and the composition may really crystallise or unmix.", "cell": "Number 5 of 6. One cell's values scatter about the glass's.", "atoms_in_the_cell": {"Al": 19, "La": 21, "O": 60}, "structure": {"method": "A learned potential's quench, last relaxed in r²SCAN+rVV10 by our DFT code.", "cubic_cell_side_angstrom": 11.236, "positions_angstrom": {"Al": [[2.53, 0.19, 7.86], [0.06, 10.54, 7.34], [6.01, 5.23, 0.69], [2.46, 10.04, 5.01], [7.58, 5.78, 4.85], [1.89, 6.86, 4.89], [2.19, 3.41, 0.6], [7.02, 3.43, 6.31], [4.31, 5.09, 10.03], [5.52, 6.83, 7.56], [5.15, 9.87, 7.92], [10.34, 8.1, 9.25], [0.35, 5.64, 10.63], [8.03, 9.71, 3.51], [4.66, 1.71, 8.01], [4.37, 10.94, 10.38], [8.24, 5.93, 1.99], [9.97, 7.39, 3.91], [6.98, 0.1, 1.77]], "La": [[4.17, 4.02, 3.71], [7.89, 2.79, 3.21], [9.73, 2.39, 0.17], [10.63, 5.5, 6.44], [3.71, 0.17, 2.53], [2.43, 7.72, 8.56], [2.28, 7.72, 1.57], [5.61, 8.35, 0.32], [11.06, 4.46, 2.92], [1.12, 10.93, 10.74], [9.77, 8.91, 0.91], [5.92, 0.48, 5.35], [5.01, 7.99, 4.34], [1.29, 3.29, 8.93], [8.16, 5.35, 9.33], [1.75, 2.06, 5.45], [7.92, 11.03, 9.65], [8.1, 8.56, 6.96], [10.81, 0.07, 3.34], [9.55, 1.75, 7.08], [5.27, 2.3, 0.4]], "O": [[5.86, 1.04, 2.86], [9.75, 6.79, 2.26], [0.98, 2.29, 11.12], [5.62, 10.92, 0.59], [3.19, 0.42, 0.29], [5.99, 4.36, 10.36], [0.79, 0.64, 8.37], [5.15, 1.16, 9.58], [6.5, 4.26, 4.85], [0.37, 9.13, 8.57], [4.51, 6.08, 0.32], [8.96, 7.05, 5.3], [0.25, 6.56, 4.23], [5.44, 9.67, 9.64], [3.96, 1.98, 4.74], [9.68, 9.11, 3.62], [3.25, 2.81, 1.84], [4.33, 0.09, 7.23], [6.34, 6.63, 5.99], [9.12, 4.7, 4.38], [7.45, 9.51, 1.82], [1.56, 5.64, 9.37], [7.13, 6.48, 3.26], [6.76, 10.43, 7.47], [4.19, 10.2, 4.68], [7.32, 6.4, 0.53], [8.86, 1.81, 9.29], [7.82, 2.02, 5.55], [4.59, 8.35, 7.22], [4.3, 8.7, 2.18], [6.97, 9.42, 4.82], [1.57, 6.59, 6.57], [3.02, 10.46, 9.22], [0.11, 3.31, 6.93], [8.27, 0.2, 3.21], [3.02, 8.32, 10.87], [6.89, 7.14, 8.59], [2.93, 2.01, 7.78], [2.12, 8.5, 4.35], [5.94, 4.04, 1.94], [10.34, 2.22, 2.73], [8.24, 4.31, 7.24], [7.58, 1.47, 0.79], [11.04, 7.32, 10.73], [8.93, 8.89, 9.95], [10.37, 4.49, 10.07], [4.34, 5.91, 8.5], [1.21, 4.95, 0.86], [1.61, 3.88, 4.25], [8.82, 4.31, 1.55], [3.31, 3.69, 10.45], [9.51, 10.51, 7.63], [10.02, 11.17, 0.18], [5.77, 2.62, 7.16], [1.83, 0.1, 3.95], [9.74, 6.91, 8.12], [3.33, 6.22, 4.03], [0.75, 9.57, 1.5], [1.85, 10.31, 6.63], [10.96, 0.37, 5.73]]}}, "density": {"method": "The volume that VASP's r²SCAN+rVV10 gave after the learned potential's quench.", "known_error": "It was 4% from the measured density (root mean square) in 45 oxide glasses and dense films.", "g_per_cm3": 5.14}, "thermal_conductivity": {"method": "Calculated by the harmonic theory of Allen and Feldman, in r²SCAN+rVV10 without spin, by our plane-wave PAW DFT code. That relaxed the cell's atoms again at its volume, to 0.003 eV/Å, and found its force constants by perturbation theory, at 500 eV and Γ. They were interpolated to 4×4×4 wavevectors, with the long-ranged forces of the Born charges. A mode's diffusivity sums its couplings to the others by the heat flux, and we gave that sum's delta function a Gaussian's standard deviation of 1.1 meV, which is four spacings of the lower half of the modes. The modes have Bose–Einstein statistics, and the structure is frozen at every temperature. Anharmonicity, the long free paths of sound waves, any electrons' heat and a film's interfaces are left out.", "known_error": "It usually reads low, and it failed its check on films. For about 55 bulk oxide glasses at room temperature, it gave a median 0.8 of the measured value, and 0.65 to 1.1 for eight in ten. About a quarter of those were measured as diffusivities, which we multiplied by our own heat capacities. For 19 oxide and nitride films the median was 0.8 too, but that range was 0.5 to 1.6, and it predicted the changes between one laboratory's films no better than assuming none. In–Zn and In–Ga–Zn oxides read 0.45 to 0.75, and no oxide of Hf or Zr could be checked. Other temperatures are nearly unchecked, and the cold values can be much lower still, as Si₃N₄'s was at 100 K.", "at_300_k_w_per_m_k": 0.783, "along_x_y_and_z_at_300_k_w_per_m_k": [0.793, 0.735, 0.821], "by_temperature_w_per_m_k": {"100 K": 0.392, "150 K": 0.545, "200 K": 0.653, "250 K": 0.729, "300 K": 0.783, "400 K": 0.849, "500 K": 0.886, "600 K": 0.908}}, "dielectric_response": {"method": "Perturbation theory in r²SCAN+rVV10 by our DFT code, on a shifted 2×2×2 mesh, with the ions' part from the harmonic modes at Γ. One soft mode can dominate that part in a cell.", "known_error": "These weren't themselves checked against measurements. In 356 oxide cells both constants were a median 2% above those of a method in VASP, whose static constant erred by about 25% against measured oxides. That one was 1.6 to 1.8 times too high for five of nine films with much La or Zr, and only 0.4 to 0.6 of the four highest measured constants, those of Nb₂O₅, SrTa₂O₆, LaLuO₃ and a bismuth borate.", "electronic_dielectric_constant": 3.66, "static_dielectric_constant": 18.7, "mean_born_charges_e": {"Al": 2.68, "La": 4.0, "O": -2.25}}, "run_times": ["r²SCAN+rVV10 relaxation, perturbation theory with a field and Allen–Feldman sums in our DFT code (100 atoms): 608 s on 16 vCPUs (AMD EPYC)."]}